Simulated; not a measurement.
{"formula": "Zr2RhSi", "space_group": "Amm2", "property": "relaxed structure and formation energy", "method": {"name": "r²SCAN", "program": "dft", "known_error": "On alloys and other crystals with few anions or none in our tests, it missed measured formation enthalpies by 0.05 eV per atom and volumes by 1.5% on average. Its competing phases and elements may have used any of our builds. Put on one zero, their energies agreed within 0.13 meV per atom in nine of ten, but about one magnetic run in fifty ended in another state."}, "notes": ["A learned potential took the relaxation's first steps, and DFT finished it. No distortion of lower symmetry was looked for, except any that an order of spins or orbitals brings, so the crystal may be unstable against one.", "The hull is built from a list of measured and predicted phases of these elements, in the same method. Most of those were relaxed by a learned potential and then loosely by DFT, which in a few left the potential's cell as it was.", "In our tests the cohesive energies of 22 transition metals missed by 0.4 eV per atom on average, and a compound carries its elements' errors in proportion.", "The states at the Fermi level are averaged over about 0.1 eV.", "A label such as Zr1 counts that element's sites, in the structure's order.", "The formation energy is relative to ω-Zr (lower in r²SCAN than its usual form), fcc Rh and diamond Si.", "Our list of phases has no other structure of this formula, so none was compared."], "values": {"formation_energy_eV_per_atom": -0.884, "energy_above_hull_meV_per_atom": 82, "cohesive_energy_eV_per_atom": 6.26, "band_gap_eV": 0.0, "states_at_fermi_level_per_eV_per_atom": 0.83, "unenhanced_sommerfeld_coefficient_mJ_per_K2_per_mol_of_atoms": 1.97, "density_g_per_cm3": 7.1, "volume_Å3_per_atom": 18.31, "magnetic_order": "none", "dimensions_of_bonding": 3, "is_polar": true, "nearest_neighbours_Å": {"Rh–Si": 2.55, "Zr–Si": 2.76, "Zr–Rh": 2.77}, "neighbours": {"Zr1": "4 Si at 2.76 Å, 3 Rh (1 at 2.82 and 2 at 2.91 Å) and 8 Zr (4 at 3.44, 2 at 3.54 and 2 at 3.65 Å)", "Zr2": "4 Rh at 2.77 Å, 3 Si (1 at 2.80 and 2 at 2.93 Å) and 8 Zr (4 at 3.44, 2 at 3.54 and 2 at 3.65 Å)", "Rh": "2 Si at 2.55 Å and 7 Zr (4 at 2.77, 1 at 2.82 and 2 at 2.91 Å)", "Si": "2 Rh at 2.55 Å and 7 Zr (4 at 2.76, 1 at 2.80 and 2 at 2.93 Å)"}, "shortest_distances_of_other_pairs_Å": {"Rh–Rh": 3.65, "Si–Si": 3.65}, "lowest_mixture_of_other_formulas": [{"formula": "Zr3Si2", "space_group": "P4/mbm", "share_of_atoms": 0.417, "formation_energy_eV_per_atom": -0.928, "structure_is_from": "the Materials Project"}, {"formula": "ZrRh", "space_group": "Pnma", "share_of_atoms": 0.333, "formation_energy_eV_per_atom": -0.871, "structure_is_from": "the Materials Project"}, {"formula": "ZrRhSi", "space_group": "Pnma", "share_of_atoms": 0.25, "formation_energy_eV_per_atom": -1.159, "structure_is_by_analogy": true}], "energy_above_that_mixture_meV_per_atom": 82}, "structure": {"cell": {"a": 3.939, "b": 3.655, "c": 10.177}, "sites": [["Zr", "2a", 0, 0, 0], ["Zr", "2b", 0.5, 0, 0.2886], ["Rh", "2a", 0, 0, 0.7229], ["Si", "2b", 0.5, 0, 0.5633]], "relaxed_in": "r²SCAN", "before_relaxation": {"source": "a calculated one from the Alexandria database", "space_group": "Amm2", "cell": {"a": 3.987, "b": 3.63, "c": 10.219}, "sites": [["Zr", "2a", 0, 0, 0], ["Zr", "2b", 0.5, 0, 0.2921], ["Rh", "2a", 0, 0, 0.722], ["Si", "2b", 0.5, 0, 0.5642]]}}, "notes_on_the_results": {"notes": ["No lower state came from starting with parallel or opposed spins."]}, "run_times": {"relaxation_and_ground_state": ["The learned potential PET-MAD, first guess at the structure, which DFT may not use (4 atoms): 12 s on 4 vCPUs (AMD EPYC).", "r²SCAN single point, 10 runs: from 6 s (4 atoms, 480 k-points, light settings) to 38 s (8 atoms, 240 k-points, spin-polarised, light settings) on 4 vCPUs, summing to 2.2 min.", "r²SCAN single point, 2 runs (8 atoms, 270 k-points, spin-polarised, light settings): 9 to 10 s each on 16 vCPUs (AMD EPYC).", "r²SCAN relaxation (4 atoms, 480 k-points, 6 steps): 14 s on 4 vCPUs (AMD EPYC).", "r²SCAN relaxation (4 atoms, 2,880 k-points, 5 steps): 19 s on 16 vCPUs (AMD EPYC).", "r²SCAN single point with band energies (4 atoms, 576 k-points, bands at 481 k-points): 16 s on 4 vCPUs (AMD EPYC).", "Together these used 22 vCPU-minutes."]}}